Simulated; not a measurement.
{"material": "amorphous SiO₂/largely crystalline HfO₂ with an oxide layer of 75% Ge and 25% Ce", "family": "dipole layers between amorphous silica and largely crystalline hafnia", "design": {"dopant": "Ge", "codopant": "Ce", "share": 25}, "added_cations_1e14_per_cm2": {"Ce": 1.81, "Ge": 5.44}, "method": "Learned potentials made this structure. NEP89 quenched the two films, and PET-MAD relaxed them, and then, with every mass set to 25 u, melted the middle of the stack at 5000 K, held it at 3200 K for 4.5 ps, cooled it to 1400 K in 9 ps and then to 100 K, and relaxed it. r²SCAN at 500 eV (PAW, Γ point, dipole correction) then relaxed it for up to 12 steps, towards 0.12 eV/Å. Atoms tagged 0 stayed where the potentials put them, and those tagged 2 moved as one body. The undoped stacks' and crystalline oxides' values were calculated beforehand in the DFT code, with the same PAW files. A threshold shift is the vacuum step of a blank, which is the same stack with a layer of HfO₂, less this stack's.", "check_against_measurements": "This method missed its check: for six elements, differences between mean shifts were 0.32 V off, where 0.25 was allowed and predicting no change gives 0.44. That supports a large change's direction, and not its size. The other quantities are unchecked. No measured shift was compared for Ce. No measured shift was compared for Ge.", "limits": "There is no silicon channel, gate metal or fixed charge, and the layer was put at the interface by hand. The potentials have no explicit long-range electrostatics. PET-MAD's energies favour large dipoles more than r²SCAN's do, so it probably exaggerates differences between layers. The slab's free faces can set its gap. The melt's height is fixed by an assumed volume for each oxide, which the added thickness mostly repeats.", "note": "This is one small glass. Its step scatters from glass to glass by 0.6 to 1.2 V, depending on the layer, so only the mean of many is a prediction. A state's shares are as the DFT code divides it among the atoms, and another division would give other shares.", "zero_of_the_shifts": "The blank only adds HfO₂ to HfO₂, which should shift nothing, yet its vacuum step lies 0.26 ± 0.05 V from that of the stack with no layer, for an unknown cause. So the zero of these shifts is unsure by about that much, and those from the blank were mostly more negative than the measured ones.", "threshold_shift_of_all_cells_V": {"mean": -0.281, "standard_error": 0.07, "cells": 121, "mean_from_the_stack_with_no_layer": -0.006}, "r2SCAN": {"vacuum_step_hafnia_less_silica_eV": -0.801, "slab_gap_eV": 1.087, "highest_filled_state_shares": {"O": 0.95, "Si": 0.0, "Hf": 0.05, "Ce": 0.0, "Ge": 0.0}, "lowest_empty_state_shares": {"O": 0.03, "Si": 0.0, "Hf": 0.0, "Ce": 0.96, "Ge": 0.0}, "threshold_shift_V": -0.226, "largest_force_left_eV_per_angstrom": 0.118, "dopants": {"Ce": {"effective_coordination_number": 3.59, "oxygen_bond_angstrom": 2.138, "share_of_its_oxygens_on_Si": 0.14, "share_of_its_oxygens_on_Hf": 0.57}, "Ge": {"effective_coordination_number": 4.13, "oxygen_bond_angstrom": 1.764, "share_of_its_oxygens_on_Si": 0.43, "share_of_its_oxygens_on_Hf": 0.38}}, "Si_O_Si_bridges": 42, "oxygens_on_one_Si": 12, "O_O_bonds": 0}, "structure_from_the_learned_potentials": {"cell_angstrom": [10.5, 10.5, 29.0], "elements": "O Si O Si O O O O O O Si O Si O O O O Si O Si O O O Si O O Si O O O O Si Si Si O O Si O Si O O O O O O O Si Si Si O Si O Si Si O Si O O O O Si O Si Si O O O O O O Si O O Hf O O O O O O O Hf O O Hf O O Hf Hf Hf Hf O O O O O Hf O O O O O Hf O Hf Hf Hf O Hf O Hf Hf O O O Hf O Hf Hf O O O O Hf O O O O O O Hf O O Hf O O Hf O O Hf Hf O O O Ce O O Ge O Ge O O O O Ge O O Ge O O Ge Ge O O O Ce O O", "tags": "100011000101101101011011100110011111000111001110001001111000010000000100112112122211122211122211212112212121122112112112212212222112221121122211111111111111111111111111", "positions_angstrom": [[1.619, 3.36, 10.122], [8.499, 0.38, 6.408], [6.005, 5.307, 8.001], [9.253, 5.872, 6.943], [6.544, 2.388, 12.02], [8.604, 3.981, 11.956], [2.183, 1.842, 8.189], [8.112, 10.235, 7.851], [0.698, 2.908, 6.269], [6.609, 9.063, 9.551], [9.8, 2.844, 7.116], [7.405, 6.324, 10.059], [1.036, 2.064, 9.3], [5.594, 0.103, 7.382], [3.33, 4.192, 12.11], [7.702, 10.427, 11.591], [1.512, 9.627, 7.858], [5.549, 7.112, 16.445], [10.091, 1.973, 8.452], [8.918, 6.87, 9.839], [4.33, 3.909, 9.697], [7.318, 10.379, 5.396], [6.301, 1.014, 9.731], [2.956, 4.224, 10.527], [2.781, 1.185, 12.311], [7.854, 5.862, 6.111], [1.434, 7.113, 6.094], [8.99, 7.762, 15.776], [2.791, 8.338, 9.823], [1.994, 0.681, 5.828], [9.397, 4.352, 7.482], [7.549, 8.973, 10.905], [1.254, 0.781, 11.953], [9.568, 5.24, 12.31], [6.801, 7.924, 11.934], [4.822, 6.856, 10.609], [5.011, 2.874, 6.193], [5.503, 6.865, 5.893], [4.252, 7.87, 5.901], [8.773, 6.152, 13.412], [0.703, 7.699, 13.916], [0.886, 0.917, 10.397], [9.069, 6.907, 8.207], [4.816, 9.271, 5.185], [8.981, 8.388, 10.421], [2.524, 5.736, 10.105], [7.078, 3.814, 11.488], [2.5, 8.381, 8.249], [2.096, 2.129, 6.584], [8.59, 2.023, 6.386], [3.23, 7.044, 10.692], [5.71, 4.23, 5.612], [5.738, 3.947, 8.877], [6.281, 6.574, 11.189], [6.211, 5.144, 11.997], [6.41, 0.915, 11.37], [9.857, 6.012, 10.884], [1.685, 7.072, 7.714], [0.053, 6.23, 5.975], [9.991, 10.393, 6.102], [1.025, 9.971, 6.328], [6.974, 3.726, 9.874], [6.66, 10.376, 8.564], [6.28, 5.552, 6.4], [3.852, 8.416, 7.368], [5.303, 1.534, 5.311], [3.381, 3.003, 6.159], [5.571, 2.79, 7.738], [1.128, 8.597, 5.499], [0.438, 4.648, 12.953], [5.718, 0.02, 5.759], [2.946, 6.941, 5.408], [5.233, 0.169, 12.207], [1.254, 9.79, 18.114], [6.393, 9.279, 21.995], [4.879, 5.326, 20.118], [0.441, 8.184, 19.049], [6.391, 4.032, 21.996], [8.091, 10.159, 20.191], [8.144, 3.706, 23.807], [8.143, 8.958, 23.808], [4.641, 5.146, 22.29], [1.264, 0.87, 16.576], [1.412, 0.112, 19.938], [9.613, 3.358, 19.73], [9.892, 9.28, 21.992], [1.15, 1.264, 23.755], [8.142, 10.395, 22.282], [9.732, 1.198, 16.229], [2.542, 1.804, 19.804], [0.476, 4.321, 16.973], [9.895, 1.306, 21.801], [4.644, 1.264, 23.754], [2.89, 4.033, 21.997], [4.396, 3.602, 16.41], [2.901, 5.939, 18.23], [4.644, 10.394, 22.283], [5.734, 8.311, 19.527], [1.14, 3.704, 23.815], [9.946, 10.198, 14.899], [4.256, 2.844, 19.64], [6.392, 6.556, 21.805], [2.892, 7.81, 23.386], [8.217, 5.282, 20.184], [2.892, 2.557, 23.382], [6.418, 6.489, 19.672], [9.893, 2.56, 23.383], [8.731, 4.958, 16.127], [2.994, 1.952, 16.322], [1.138, 8.957, 23.809], [1.142, 5.145, 22.289], [9.778, 6.815, 19.672], [1.233, 8.453, 16.416], [2.895, 1.31, 21.794], [6.336, 0.428, 18.207], [4.203, 4.464, 18.345], [4.638, 3.704, 23.81], [7.857, 9.537, 18.469], [4.685, 9.626, 18.476], [9.896, 4.029, 21.996], [8.135, 1.267, 23.752], [4.627, 0.253, 20.184], [1.148, 6.517, 23.759], [1.141, 10.396, 22.281], [9.598, 10.237, 17.69], [2.897, 6.56, 21.802], [2.891, 9.284, 22.0], [9.892, 6.556, 21.805], [8.144, 6.516, 23.76], [8.154, 7.525, 18.806], [6.139, 1.825, 19.709], [6.391, 1.307, 21.796], [4.644, 8.954, 23.808], [6.393, 7.808, 23.387], [1.378, 5.856, 16.126], [7.99, 2.404, 20.057], [9.893, 7.812, 23.384], [6.255, 3.406, 18.296], [5.953, 3.896, 14.307], [6.39, 2.559, 23.38], [8.144, 5.146, 22.287], [4.643, 6.513, 23.764], [4.004, 6.87, 15.852], [4.208, 1.163, 14.879], [6.85, 3.422, 16.297], [10.429, 3.035, 15.328], [9.765, 2.761, 17.819], [2.491, 7.053, 16.931], [5.841, 8.62, 16.936], [8.307, 6.302, 15.11], [1.03, 2.984, 20.191], [0.335, 1.79, 12.852], [2.157, 3.336, 17.671], [0.998, 9.71, 12.2], [10.43, 8.578, 15.221], [7.825, 1.688, 15.893], [3.301, 0.759, 17.993], [3.943, 0.382, 13.365], [3.016, 8.58, 17.947], [3.247, 9.344, 13.878], [0.808, 3.169, 13.806], [1.946, 8.531, 13.045], [2.777, 7.245, 12.226], [2.378, 3.191, 14.592], [5.731, 6.013, 17.688], [4.158, 4.605, 14.074], [10.433, 5.174, 18.771], [6.542, 6.566, 15.24]]}, "structure_after_r2SCAN": {"cell_angstrom": [10.5, 10.5, 29.0], "elements": "O Si O Si O O O O O O Si O Si O O O O Si O Si O O O Si O O Si O O O O Si Si Si O O Si O Si O O O O O O O Si Si Si O Si O Si Si O Si O O O O Si O Si Si O O O O O O Si O O Hf O O O O O O O Hf O O Hf O O Hf Hf Hf Hf O O O O O Hf O O O O O Hf O Hf Hf Hf O Hf O Hf Hf O O O Hf O Hf Hf O O O O Hf O O O O O O Hf O O Hf O O Hf O O Hf Hf O O O Ce O O Ge O Ge O O O O Ge O O Ge O O Ge Ge O O O Ce O O", "tags": "100011000101101101011011100110011111000111001110001001111000010000000100112112122211122211122211212112212121122112112112212212222112221121122211111111111111111111111111", "positions_angstrom": [[1.607, 3.321, 10.131], [8.499, 0.38, 6.408], [6.005, 5.307, 8.001], [9.253, 5.872, 6.943], [6.513, 2.342, 12.004], [8.602, 3.9, 11.908], [2.183, 1.842, 8.189], [8.112, 10.235, 7.851], [0.698, 2.908, 6.269], [6.613, 9.051, 9.535], [9.8, 2.844, 7.116], [7.426, 6.286, 10.046], [1.032, 2.037, 9.291], [5.594, 0.103, 7.382], [3.327, 4.137, 12.082], [7.696, 10.394, 11.586], [1.512, 9.627, 7.858], [5.43, 7.008, 16.243], [10.091, 1.973, 8.452], [8.929, 6.846, 9.831], [4.318, 3.899, 9.676], [7.318, 10.379, 5.396], [6.313, 1.006, 9.72], [2.945, 4.194, 10.507], [2.764, 1.114, 12.252], [7.854, 5.862, 6.111], [1.434, 7.113, 6.094], [8.902, 7.614, 15.63], [2.81, 8.31, 9.818], [1.994, 0.681, 5.828], [9.397, 4.352, 7.482], [7.538, 8.941, 10.899], [1.252, 0.671, 11.875], [9.568, 5.169, 12.228], [6.771, 7.888, 11.909], [4.849, 6.776, 10.517], [5.011, 2.874, 6.193], [5.503, 6.865, 5.893], [4.252, 7.87, 5.901], [8.749, 6.077, 13.307], [0.685, 7.554, 13.746], [0.903, 0.838, 10.323], [9.069, 6.907, 8.207], [4.816, 9.271, 5.185], [8.976, 8.349, 10.444], [2.505, 5.708, 10.106], [7.061, 3.764, 11.476], [2.5, 8.381, 8.249], [2.096, 2.129, 6.584], [8.59, 2.023, 6.386], [3.268, 7.003, 10.659], [5.71, 4.23, 5.612], [5.738, 3.947, 8.877], [6.291, 6.53, 11.158], [6.217, 5.108, 11.97], [6.403, 0.871, 11.352], [9.879, 5.946, 10.818], [1.685, 7.072, 7.714], [0.053, 6.23, 5.975], [9.991, 10.393, 6.102], [1.025, 9.971, 6.328], [6.968, 3.695, 9.862], [6.66, 10.376, 8.564], [6.28, 5.552, 6.4], [3.852, 8.416, 7.368], [5.303, 1.534, 5.311], [3.381, 3.003, 6.159], [5.571, 2.79, 7.738], [1.128, 8.597, 5.499], [0.441, 4.563, 12.843], [5.718, 0.02, 5.759], [2.946, 6.941, 5.408], [5.208, 0.091, 12.126], [1.134, 9.64, 17.936], [6.279, 9.205, 21.782], [4.779, 5.261, 19.91], [0.366, 8.03, 18.858], [6.276, 3.958, 21.783], [7.995, 10.083, 19.974], [8.029, 3.632, 23.594], [8.029, 8.883, 23.595], [4.527, 5.072, 22.077], [1.212, 0.73, 16.345], [1.32, 0.001, 19.719], [9.535, 3.21, 19.568], [9.777, 9.206, 21.779], [1.035, 1.19, 23.542], [8.027, 10.321, 22.069], [9.682, 1.046, 16.018], [2.47, 1.688, 19.594], [0.394, 4.179, 16.829], [9.781, 1.231, 21.588], [4.529, 1.19, 23.541], [2.775, 3.959, 21.784], [4.295, 3.559, 16.219], [2.775, 5.829, 18.056], [4.529, 10.32, 22.07], [5.696, 8.256, 19.295], [1.026, 3.63, 23.602], [9.87, 10.033, 14.694], [4.162, 2.765, 19.486], [6.278, 6.482, 21.592], [2.777, 7.736, 23.174], [8.086, 5.212, 19.974], [2.777, 2.483, 23.169], [6.332, 6.413, 19.468], [9.778, 2.485, 23.17], [8.578, 4.818, 15.989], [2.909, 1.834, 16.166], [1.023, 8.883, 23.596], [1.028, 5.07, 22.076], [9.662, 6.687, 19.461], [1.115, 8.296, 16.238], [2.78, 1.236, 21.582], [6.234, 0.344, 17.989], [4.108, 4.377, 18.186], [4.524, 3.63, 23.598], [7.746, 9.445, 18.271], [4.591, 9.532, 18.256], [9.781, 3.955, 21.783], [8.021, 1.193, 23.539], [4.509, 0.162, 19.969], [1.034, 6.442, 23.546], [1.026, 10.322, 22.068], [9.527, 10.104, 17.484], [2.782, 6.486, 21.589], [2.776, 9.21, 21.787], [9.777, 6.482, 21.592], [8.03, 6.442, 23.547], [8.064, 7.44, 18.595], [6.028, 1.727, 19.511], [6.276, 1.232, 21.583], [4.529, 8.879, 23.595], [6.279, 7.734, 23.174], [1.296, 5.695, 15.935], [7.869, 2.318, 19.836], [9.778, 7.738, 23.171], [6.126, 3.306, 18.094], [5.894, 3.821, 14.188], [6.276, 2.484, 23.167], [8.03, 5.072, 22.074], [4.528, 6.439, 23.551], [3.887, 6.733, 15.65], [4.255, 1.147, 14.774], [6.778, 3.212, 16.115], [10.321, 2.935, 15.165], [9.702, 2.592, 17.644], [2.373, 6.933, 16.746], [5.703, 8.523, 16.701], [8.179, 6.17, 14.974], [0.944, 2.837, 20.003], [0.295, 1.659, 12.755], [2.088, 3.198, 17.52], [1.044, 9.591, 12.087], [10.329, 8.412, 15.022], [7.771, 1.495, 15.699], [3.256, 0.664, 17.787], [3.937, 0.321, 13.296], [2.923, 8.468, 17.736], [3.198, 9.325, 13.884], [0.741, 3.064, 13.676], [1.968, 8.448, 13.0], [2.912, 7.214, 12.22], [2.302, 3.074, 14.466], [5.618, 5.93, 17.492], [4.074, 4.549, 14.068], [10.326, 5.021, 18.605], [6.416, 6.463, 15.033]]}, "run_times": ["melt and quench of 2 cells with the learned potential PET-MAD, 64 runs (168 atoms): 2,099 to 6,248 s each on 4 vCPUs (AMD EPYC, Intel Xeon).", "r²SCAN relaxation, 127 runs (168 atoms): 336 to 10,335 s each on 16 vCPUs (AMD EPYC, Intel Xeon).", "HSE06 single point, 4 runs (168 atoms): 605 to 1,280 s each on 16 vCPUs (AMD EPYC, Intel Xeon)."]}